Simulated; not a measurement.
{"material": "Mo on AlP(001)", "family": "semiconductors under one contact", "design": {"semiconductor": "AlP", "face": "(001)", "contact": "Mo"}, "name": "Mo on AlP(001)", "semiconductor": "AlP", "semiconductor_face": "(001)", "contact": "Mo", "contact_structure": "bcc", "contact_space_group": "Im-3m", "spin": "none, so any magnetic order is left out", "terminating_element": null, "segregated_element": null, "method": "Periodic cells of alternating semiconductor and contact, each with two interfaces and its own orientation of the contact, which takes the strain. The learned potential PET-MAD chose each cell's endings and arrangement. Our DFT code then relaxed all but the semiconductor's middle in r²SCAN (PAW, 480 eV). A barrier joins r²SCAN's Fermi level to the bulk's HSE06 band edges through the electrostatic potential in that middle, with spin–orbit coupling in the valence edge. It and the interface energy are means of the cell's two interfaces. The interface energy is against the bulk semiconductor and the strained contact, whose strain energy is the learned potential's, at the chemical potentials given, which are in the middle of any range that is left free, and against the pure element for any added atoms. That with no reservoir has each cell at the potentials that favour it least, of those that the two crystals allow. A relaxation has settled once its forces are under 0.12 eV/Å and the next step promises under 0.03 eV, or once they are under 0.35 eV/Å and two steps have gained under 0.03 eV.", "check_against_measurements": {"summary": "The calculated electron barriers were compared with 84 published values, for cleanly laid metals and a few silicides on 16 semiconductors, and their difference between two semiconductors under one contact was 0.42 eV off (root mean square), or 0.38 eV without two partly finished cases. Diamond, SiC, GaN and ZnO were then set aside, as their barriers had been 0.6 to 1.2 eV off in separate checks of changing the contact, and on the other eleven it was 0.30 eV off, against 0.58 eV for predicting none, with barriers that were 0.16 eV too low on average, and nearly 0.4 eV on ZnS, ZnTe and CdTe. The difference between two contacts on one III–V crystal was worse than predicting none, and so was that between two nitrides or other such compounds on Si or Ge. On Ge, counting a later comparison, six of the seven contacts that were calculated under 0.35 eV measure 0.49 to 0.60. The ordered alloys, InAs, GaSb, AlSb, AlP, BP, BAs, BeTe, CdSe, the polar faces of CdS, compound contacts on any of these but Si and Ge, hole barriers, interface energies and the effect of changing the face are unchecked.", "properties": {"electron barrier": {"bar": "missed, with an error in a change of 0.42 eV, against a bar of 0.40 and 1.50 for predicting no change, once two partly finished cases are counted", "least_change_taken_as_resolved": "0.45 eV"}}, "failed": {"a barrier's change between two contacts on one III–V crystal": "an error in a change of 0.22 eV, against a bar of 0.40 and 0.17 for predicting no change", "a barrier's change between two nitrides or other such compounds on Si or Ge": "an error in a change of 0.36 eV, against a bar of 0.40 and 0.26 for predicting no change"}}, "notes": ["every interface is clean and at 0 K; the search lets the outer 3 to 4 Å of each crystal mix, which for a reactive metal can take up most or all of the contact, as that may be only 11 Å thick", "the search is short and can miss the lowest arrangement, and the barriers have no image lowering or band bending", "the k-mesh is shifted to leave out the zone's centre, so states at a band's very edge aren't sampled; a negative barrier means that the Fermi level lies in the band, and its size is rough", "VASP supplied the band edges' small steps from the k-mesh to the true extrema, and the spin–orbit shift"], "caution": "Some of these results are doubtful; see the notes after them.", "electron_barrier_eV": 0.58, "hole_barrier_eV": 1.68, "hse06_band_gap_eV": 2.26, "interface_energy_J_per_m2": 1.51, "interface_energy_with_no_reservoir_J_per_m2": 1.93, "values_are": "means over the cells", "cells_without_a_result": 0, "barrier_standard_error_eV": 0.07, "barrier_standard_error_is": "from the 0.14 eV by which such a contact's cells usually scatter", "chemical_potentials_against_the_elements_eV": {"Al": -0.75, "P": -0.75, "Mo": 0.0}, "cells": [{"contact_face": "(110)", "contact_strains_percent": [6.3, 0.3], "area_angstrom2": 44.9, "formula": "Al24Mo42P27", "electron_barrier_eV": 0.6, "hole_barrier_eV": 1.66, "interface_energy_J_per_m2": 1.36, "rough_electron_barriers_at_the_semiconductors_upper_and_lower_faces_from_the_field_in_its_middle_eV": [0.65, 0.55], "k_mesh": [6, 4, 1], "largest_force_eV_per_angstrom": 0.044, "relaxation_settled": true, "thickest_mixed_layer_angstrom": 0.0, "contact_atoms": 42, "contact_atoms_over_3.6_angstrom_from_the_semiconductors": 30, "structure_from_the_learned_potential": {"lattice_angstrom": [[3.869, 3.869, 0.0], [-7.738, 3.869, 0.0], [-1.938, -1.935, 38.342]], "species": ["Mo", "Mo", "Mo", "Mo", "Mo", "Mo", "Mo", "Mo", "Mo", "Mo", "Mo", "Mo", "P", "P", "P", "Al", "Al", "Al", "P", "P", "P", "Al", "Al", "Al", "P", "P", "P", "Al", "Al", "Al", "P", "P", "P", "Al", "Al", "Al", "P", "P", "P", "Al", "Al", "Al", "P", "P", "P", "Al", "Al", "Al", "P", "P", "P", "Al", "Al", "Al", "P", "P", "P", "Al", "Al", "Al", "P", "P", "P", "Mo", "Mo", "Mo", "Mo", "Mo", "Mo", "Mo", "Mo", "Mo", "Mo", "Mo", "Mo", "Mo", "Mo", "Mo", "Mo", "Mo", "Mo", "Mo", "Mo", "Mo", "Mo", "Mo", "Mo", "Mo", "Mo", "Mo", "Mo", "Mo", "Mo"], "cartesian_positions_angstrom": [[-0.007, 5.803, -14.152], [0.615, 2.521, -14.132], [-4.498, 5.216, -14.132], [-2.557, 7.067, -14.12], [2.543, 4.538, -14.121], [-1.941, 3.869, -14.085], [-6.782, 4.807, -12.042], [2.893, 2.922, -12.037], [0.334, 4.073, -11.974], [-4.217, 3.669, -11.974], [-2.16, 5.548, -11.924], [-1.717, 2.189, -11.92], [-0.003, 5.806, -10.306], [-3.947, 5.408, -10.225], [0.085, 2.329, -10.228], [-1.96, 5.764, -8.907], [-1.909, 1.978, -8.912], [-5.801, 5.805, -8.837], [1.967, 3.906, -7.54], [-5.835, 3.836, -7.539], [-1.934, 3.87, -7.513], [-3.881, 3.867, -6.156], [0.0, 0.001, -6.136], [0.014, 3.872, -6.157], [-3.869, 5.804, -4.788], [0.0, 1.935, -4.788], [0.0, 5.804, -4.788], [-1.935, 1.935, -3.42], [-1.935, 5.804, -3.42], [-5.804, 5.804, -3.42], [-1.935, 3.869, -2.052], [-5.804, 3.869, -2.052], [1.935, 3.869, -2.052], [0.0, 0.0, -0.684], [0.0, 3.869, -0.684], [-3.869, 3.869, -0.684], [0.0, 1.935, 0.684], [0.0, 5.804, 0.684], [-3.869, 5.804, 0.684], [-1.935, 5.804, 2.052], [1.935, 1.935, 2.052], [-1.935, 1.935, 2.052], [-5.804, 3.869, 3.42], [1.935, 3.869, 3.42], [-1.935, 3.869, 3.42], [0.0, 3.869, 4.788], [-3.869, 3.869, 4.788], [0.0, 0.0, 4.788], [-0.001, 5.803, 6.176], [-3.891, 5.8, 6.16], [0.021, 1.938, 6.16], [-1.964, 5.804, 7.51], [-1.906, 1.933, 7.51], [-5.804, 5.802, 7.556], [-1.935, 3.868, 8.879], [1.991, 3.892, 8.915], [-5.86, 3.844, 8.915], [0.03, 3.971, 10.184], [-3.898, 3.763, 10.186], [-3.869, 7.736, 10.389], [-0.126, 2.104, 11.574], [-3.749, 5.631, 11.575], [-0.004, 5.8, 11.717], [-4.215, 3.757, 13.308], [0.333, 3.977, 13.311], [-1.782, 2.164, 13.33], [-2.092, 5.562, 13.333], [-6.786, 4.789, 13.378], [2.903, 2.935, 13.38], [-1.942, 3.861, 15.446], [-4.496, 5.201, 15.469], [0.614, 2.523, 15.47], [-2.553, 7.067, 15.48], [2.54, 4.526, 15.481], [-0.006, 5.796, 15.494], [0.3, 4.191, 17.666], [2.888, 2.898, 17.668], [-2.263, 5.475, 17.656], [-1.622, 2.253, 17.657], [0.965, 0.961, 17.668], [-4.186, 3.536, 17.665], [0.631, 2.575, 19.85], [-4.518, 5.153, 19.85], [-1.943, 3.864, 19.855], [2.566, 4.509, 19.846], [-2.584, 7.088, 19.846], [-0.009, 5.799, 19.844], [0.955, 0.964, 22.033], [-4.201, 3.541, 22.038], [-1.636, 2.263, 22.035], [2.895, 2.9, 22.033], [-2.253, 5.471, 22.035], [0.314, 4.192, 22.039]]}, "structure_relaxed_in_r2scan": {"lattice_angstrom": [[3.869, 3.869, 0.0], [-7.738, 3.869, 0.0], [-1.937, -1.938, 38.251]], "species": ["Mo", "Mo", "Mo", "Mo", "Mo", "Mo", "Mo", "Mo", "Mo", "Mo", "Mo", "Mo", "P", "P", "P", "Al", "Al", "Al", "P", "P", "P", "Al", "Al", "Al", "P", "P", "P", "Al", "Al", "Al", "P", "P", "P", "Al", "Al", "Al", "P", "P", "P", "Al", "Al", "Al", "P", "P", "P", "Al", "Al", "Al", "P", "P", "P", "Al", "Al", "Al", "P", "P", "P", "Al", "Al", "Al", "P", "P", "P", "Mo", "Mo", "Mo", "Mo", "Mo", "Mo", "Mo", "Mo", "Mo", "Mo", "Mo", "Mo", "Mo", "Mo", "Mo", "Mo", "Mo", "Mo", "Mo", "Mo", "Mo", "Mo", "Mo", "Mo", "Mo", "Mo", "Mo", "Mo", "Mo", "Mo"], "cartesian_positions_angstrom": [[-0.002, 5.803, -14.17], [0.621, 2.52, -14.135], [-4.496, 5.218, -14.134], [-2.534, 7.069, -14.121], [2.528, 4.538, -14.121], [-1.937, 3.869, -14.08], [-6.812, 4.818, -12.058], [2.938, 2.919, -12.057], [0.311, 4.067, -11.974], [-4.185, 3.671, -11.973], [-2.152, 5.565, -11.944], [-1.722, 2.173, -11.943], [-0.001, 5.803, -10.3], [-3.925, 5.416, -10.209], [0.055, 2.322, -10.21], [-1.952, 5.771, -8.904], [-1.918, 1.968, -8.904], [-5.804, 5.804, -8.866], [1.964, 3.89, -7.544], [-5.833, 3.849, -7.544], [-1.935, 3.869, -7.505], [-3.886, 3.868, -6.163], [-0.0, 0.0, -6.147], [0.016, 3.87, -6.163], [-3.869, 5.804, -4.788], [0.0, 1.935, -4.788], [0.0, 5.804, -4.788], [-1.935, 1.935, -3.42], [-1.935, 5.804, -3.42], [-5.804, 5.804, -3.42], [-1.935, 3.869, -2.052], [-5.804, 3.869, -2.052], [1.935, 3.869, -2.052], [0.0, 0.0, -0.684], [0.0, 3.869, -0.684], [-3.869, 3.869, -0.684], [0.0, 1.935, 0.684], [0.0, 5.804, 0.684], [-3.869, 5.804, 0.684], [-1.935, 5.804, 2.052], [1.935, 1.935, 2.052], [-1.935, 1.935, 2.052], [-5.804, 3.869, 3.42], [1.935, 3.869, 3.42], [-1.935, 3.869, 3.42], [0.0, 3.869, 4.788], [-3.869, 3.869, 4.788], [0.0, 0.0, 4.788], [-0.001, 5.803, 6.176], [-3.9, 5.802, 6.156], [0.029, 1.936, 6.157], [-1.974, 5.814, 7.517], [-1.897, 1.922, 7.518], [-5.804, 5.802, 7.584], [-1.936, 3.868, 8.861], [2.007, 3.892, 8.939], [-5.878, 3.842, 8.939], [0.023, 4.003, 10.174], [-3.894, 3.73, 10.175], [-3.87, 7.736, 10.469], [-0.167, 2.136, 11.53], [-3.708, 5.597, 11.531], [-0.003, 5.8, 11.756], [-4.232, 3.81, 13.285], [0.354, 3.922, 13.286], [-1.79, 2.122, 13.337], [-2.086, 5.609, 13.338], [-6.829, 4.814, 13.371], [2.95, 2.915, 13.371], [-1.939, 3.864, 15.406], [-4.504, 5.203, 15.483], [0.626, 2.526, 15.484], [-2.547, 7.08, 15.486], [2.538, 4.518, 15.486], [-0.004, 5.799, 15.495], [0.3, 4.194, 17.634], [2.896, 2.901, 17.648], [-2.258, 5.477, 17.627], [-1.621, 2.253, 17.627], [0.964, 0.959, 17.648], [-4.178, 3.536, 17.634], [0.636, 2.58, 19.803], [-4.513, 5.149, 19.803], [-1.939, 3.864, 19.807], [2.573, 4.509, 19.792], [-2.582, 7.088, 19.792], [-0.005, 5.799, 19.796], [0.964, 0.958, 21.963], [-4.206, 3.54, 21.96], [-1.626, 2.263, 21.955], [2.895, 2.902, 21.963], [-2.253, 5.467, 21.956], [0.328, 4.189, 21.961]]}}, {"contact_face": "(100)", "contact_strains_percent": [-2.9, -2.9], "area_angstrom2": 74.9, "formula": "Al40Mo64P47", "electron_barrier_eV": 0.64, "hole_barrier_eV": 1.62, "interface_energy_J_per_m2": 1.33, "k_mesh": [4, 4, 1], "largest_force_eV_per_angstrom": 0.093, "relaxation_settled": true, "thickest_mixed_layer_angstrom": 0.0, "contact_atoms": 64, "contact_atoms_over_3.6_angstrom_from_the_semiconductors": 36, "structure_from_the_learned_potential": {"lattice_angstrom": [[3.869, 7.738, 0.0], [-7.738, 3.869, 0.0], [-3.877, 0.959, 36.165]], "species": ["Mo", "Mo", "Mo", "Mo", "Mo", "Mo", "Mo", "Mo", "Mo", "Mo", "Mo", "Mo", "Mo", "Mo", "Mo", "Mo", "Mo", "Mo", "Mo", "Mo", "Mo", "Mo", "Mo", "Mo", "P", "P", "P", "P", "P", "P", "Al", "Al", "Al", "Al", "Al", "P", "P", "P", "P", "P", "Al", "Al", "Al", "Al", "Al", "P", "P", "P", "P", "P", "Al", "Al", "Al", "Al", "Al", "P", "P", "P", "P", "P", "Al", "Al", "Al", "Al", "Al", "P", "P", "P", "P", "P", "Al", "Al", "Al", "Al", "Al", "P", "P", "P", "P", "P", "Al", "Al", "Al", "Al", "Al", "P", "P", "P", "P", "P", "Al", "Al", "Al", "Al", "Al", "P", "P", "P", "P", "P", "Al", "Al", "Al", "Al", "Al", "P", "P", "P", "P", "P", "P", "Mo", "Mo", "Mo", "Mo", "Mo", "Mo", "Mo", "Mo", "Mo", "Mo", "Mo", "Mo", "Mo", "Mo", "Mo", "Mo", "Mo", "Mo", "Mo", "Mo", "Mo", "Mo", "Mo", "Mo", "Mo", "Mo", "Mo", "Mo", "Mo", "Mo", "Mo", "Mo", "Mo", "Mo", "Mo", "Mo", "Mo", "Mo", "Mo", "Mo"], "cartesian_positions_angstrom": [[-3.861, 3.877, -15.014], [0.006, 1.943, -14.994], [-2.897, 10.649, -14.989], [-0.957, 4.844, -14.988], [0.979, 8.714, -14.966], [-4.834, 6.778, -14.964], [1.942, 5.812, -14.953], [-1.926, 7.746, -14.942], [-2.894, 5.837, -13.435], [-0.962, 9.656, -13.435], [0.983, 3.901, -13.404], [2.899, 7.724, -13.404], [0.02, 6.782, -13.375], [-3.875, 8.714, -13.37], [-1.932, 2.896, -13.361], [-5.791, 4.855, -13.356], [-3.86, 3.877, -11.899], [0.009, 1.944, -11.842], [-0.94, 4.912, -11.81], [-2.912, 10.583, -11.81], [-1.925, 7.749, -11.654], [0.975, 8.682, -11.619], [-4.827, 6.812, -11.617], [1.943, 5.814, -11.438], [0.841, 3.789, -10.626], [3.043, 7.838, -10.623], [-2.987, 5.69, -10.614], [-0.864, 9.807, -10.611], [-0.023, 6.744, -10.382], [-3.836, 8.749, -10.377], [-5.615, 5.972, -9.151], [-2.118, 1.767, -9.148], [1.924, 5.809, -8.816], [-2.253, 9.647, -8.746], [-1.591, 5.824, -8.748], [-5.839, 4.004, -7.654], [-1.901, 3.736, -7.652], [-5.806, 7.716, -7.5], [1.934, 7.766, -7.495], [-1.934, 7.735, -7.411], [0.024, 7.748, -6.105], [-3.87, 3.87, -6.229], [-3.895, 7.73, -6.108], [0.023, 0.038, -6.164], [-0.022, 3.832, -6.164], [0.0, 9.673, -4.788], [-3.869, 5.804, -4.788], [-3.869, 9.673, -4.788], [0.0, 1.935, -4.788], [0.0, 5.804, -4.788], [1.935, 5.804, -3.42], [-1.935, 1.935, -3.42], [-1.935, 5.804, -3.42], [-1.935, 9.673, -3.42], [-5.804, 5.804, -3.42], [1.935, 7.738, -2.052], [-1.935, 3.869, -2.052], [-1.935, 7.738, -2.052], [-5.804, 3.869, -2.052], [1.935, 3.869, -2.052], [-3.869, 7.738, -0.684], [0.0, 0.0, -0.684], [0.0, 3.869, -0.684], [0.0, 7.738, -0.684], [-3.869, 3.869, -0.684], [-3.869, 9.673, 0.684], [0.0, 1.935, 0.684], [0.0, 5.804, 0.684], [-3.869, 1.935, 0.684], [-3.869, 5.804, 0.684], [-1.935, 5.804, 2.052], [-1.935, 9.673, 2.052], [-5.804, 5.804, 2.052], [1.935, 5.804, 2.052], [-1.935, 1.935, 2.052], [-1.935, 7.738, 3.42], [-5.804, 3.869, 3.42], [1.935, 3.869, 3.42], [1.935, 7.738, 3.42], [-1.935, 3.869, 3.42], [0.0, 3.869, 4.788], [0.0, 7.738, 4.788], [-3.869, 3.869, 4.788], [-3.869, 7.738, 4.788], [0.0, 0.0, 4.788], [-0.001, 5.804, 6.135], [-3.823, 1.933, 6.175], [-3.827, 5.797, 6.176], [-3.912, 9.679, 6.176], [-0.048, 1.935, 6.175], [-5.814, 5.827, 7.45], [-1.924, 9.652, 7.452], [1.868, 5.826, 7.55], [-1.869, 5.782, 7.551], [-1.936, 1.935, 7.645], [-5.804, 3.871, 8.765], [-1.909, 7.75, 8.864], [1.9, 3.858, 8.865], [-1.797, 3.908, 9.046], [1.795, 7.698, 9.046], [-3.904, 4.197, 10.116], [-3.834, 11.282, 10.114], [-3.875, 7.744, 10.182], [-0.181, 7.94, 10.524], [0.174, 3.663, 10.53], [-4.796, 5.778, 11.752], [-2.933, 9.701, 11.751], [-0.123, 1.07, 11.976], [-3.742, 2.802, 11.98], [-1.838, 6.642, 11.998], [1.845, 4.97, 11.998], [-3.866, 7.739, 12.811], [-0.997, 8.71, 12.997], [1.006, 2.901, 12.997], [-5.8, 3.868, 13.018], [-2.965, 4.856, 13.178], [2.974, 6.755, 13.179], [0.005, 5.805, 13.221], [-1.93, 1.936, 13.275], [-0.952, 3.866, 14.738], [0.96, 7.744, 14.737], [-2.899, 9.661, 14.744], [-4.832, 5.817, 14.744], [1.961, 4.827, 14.777], [-1.956, 6.782, 14.782], [0.029, 0.967, 14.802], [-3.894, 2.906, 14.806], [-5.801, 3.87, 16.319], [-3.866, 7.739, 16.331], [0.97, 2.908, 16.336], [-0.964, 8.701, 16.336], [0.003, 5.804, 16.373], [2.904, 6.768, 16.357], [-2.898, 4.841, 16.358], [-1.932, 1.936, 16.391], [-2.899, 9.671, 17.952], [-1.93, 6.77, 17.973], [0.968, 7.737, 17.95], [1.935, 4.837, 17.971], [-4.834, 5.804, 17.952], [-3.866, 2.901, 17.956], [-0.962, 3.87, 17.952], [0.002, 0.968, 17.951], [2.905, 6.771, 19.575], [-3.867, 7.739, 19.575], [-0.966, 8.708, 19.576], [0.002, 5.802, 19.595], [0.969, 2.9, 19.574], [-5.802, 3.866, 19.578], [-2.902, 4.834, 19.578], [-1.934, 1.936, 19.599]]}, "structure_relaxed_in_r2scan": {"lattice_angstrom": [[3.869, 7.738, 0.0], [-7.738, 3.869, 0.0], [-3.869, 0.964, 36.111]], "species": ["Mo", "Mo", "Mo", "Mo", "Mo", "Mo", "Mo", "Mo", "Mo", "Mo", "Mo", "Mo", "Mo", "Mo", "Mo", "Mo", "Mo", "Mo", "Mo", "Mo", "Mo", "Mo", "Mo", "Mo", "P", "P", "P", "P", "P", "P", "Al", "Al", "Al", "Al", "Al", "P", "P", "P", "P", "P", "Al", "Al", "Al", "Al", "Al", "P", "P", "P", "P", "P", "Al", "Al", "Al", "Al", "Al", "P", "P", "P", "P", "P", "Al", "Al", "Al", "Al", "Al", "P", "P", "P", "P", "P", "Al", "Al", "Al", "Al", "Al", "P", "P", "P", "P", "P", "Al", "Al", "Al", "Al", "Al", "P", "P", "P", "P", "P", "Al", "Al", "Al", "Al", "Al", "P", "P", "P", "P", "P", "Al", "Al", "Al", "Al", "Al", "P", "P", "P", "P", "P", "P", "Mo", "Mo", "Mo", "Mo", "Mo", "Mo", "Mo", "Mo", "Mo", "Mo", "Mo", "Mo", "Mo", "Mo", "Mo", "Mo", "Mo", "Mo", "Mo", "Mo", "Mo", "Mo", "Mo", "Mo", "Mo", "Mo", "Mo", "Mo", "Mo", "Mo", "Mo", "Mo", "Mo", "Mo", "Mo", "Mo", "Mo", "Mo", "Mo", "Mo"], "cartesian_positions_angstrom": [[-3.864, 3.874, -15.015], [0.006, 1.941, -14.992], [-2.91, 10.647, -14.99], [-0.959, 4.841, -14.985], [0.98, 8.706, -14.976], [-4.836, 6.781, -14.978], [1.935, 5.809, -14.958], [-1.926, 7.744, -14.958], [-2.887, 5.846, -13.399], [-0.978, 9.646, -13.398], [0.981, 3.901, -13.365], [2.899, 7.718, -13.36], [0.023, 6.785, -13.309], [-3.885, 8.701, -13.306], [-1.934, 2.898, -13.359], [-5.8, 4.852, -13.362], [-3.869, 3.872, -11.977], [0.006, 1.939, -11.86], [-0.959, 4.894, -11.804], [-2.903, 10.587, -11.803], [-1.93, 7.749, -11.619], [0.96, 8.667, -11.643], [-4.818, 6.829, -11.643], [1.937, 5.809, -11.443], [0.832, 3.786, -10.616], [3.047, 7.836, -10.613], [-3.034, 5.634, -10.575], [-0.822, 9.851, -10.564], [-0.028, 6.743, -10.348], [-3.836, 8.748, -10.341], [-5.548, 5.987, -9.14], [-2.194, 1.756, -9.135], [1.939, 5.806, -8.824], [-2.235, 9.636, -8.753], [-1.626, 5.845, -8.761], [-5.822, 4.004, -7.664], [-1.918, 3.74, -7.666], [-5.806, 7.717, -7.495], [1.936, 7.762, -7.493], [-1.934, 7.737, -7.389], [0.028, 7.744, -6.104], [-3.87, 3.87, -6.235], [-3.897, 7.732, -6.105], [0.033, 0.041, -6.18], [-0.033, 3.829, -6.181], [0.0, 9.673, -4.788], [-3.869, 5.804, -4.788], [-3.869, 9.673, -4.788], [0.0, 1.935, -4.788], [0.0, 5.804, -4.788], [1.935, 5.804, -3.42], [-1.935, 1.935, -3.42], [-1.935, 5.804, -3.42], [-1.935, 9.673, -3.42], [-5.804, 5.804, -3.42], [1.935, 7.738, -2.052], [-1.935, 3.869, -2.052], [-1.935, 7.738, -2.052], [-5.804, 3.869, -2.052], [1.935, 3.869, -2.052], [-3.869, 7.738, -0.684], [0.0, 0.0, -0.684], [0.0, 3.869, -0.684], [0.0, 7.738, -0.684], [-3.869, 3.869, -0.684], [-3.869, 9.673, 0.684], [0.0, 1.935, 0.684], [0.0, 5.804, 0.684], [-3.869, 1.935, 0.684], [-3.869, 5.804, 0.684], [-1.935, 5.804, 2.052], [-1.935, 9.673, 2.052], [-5.804, 5.804, 2.052], [1.935, 5.804, 2.052], [-1.935, 1.935, 2.052], [-1.935, 7.738, 3.42], [-5.804, 3.869, 3.42], [1.935, 3.869, 3.42], [1.935, 7.738, 3.42], [-1.935, 3.869, 3.42], [0.0, 3.869, 4.788], [0.0, 7.738, 4.788], [-3.869, 3.869, 4.788], [-3.869, 7.738, 4.788], [0.0, 0.0, 4.788], [0.001, 5.804, 6.134], [-3.819, 1.934, 6.166], [-3.817, 5.796, 6.17], [-3.922, 9.681, 6.169], [-0.05, 1.936, 6.166], [-5.809, 5.83, 7.436], [-1.93, 9.647, 7.436], [1.864, 5.838, 7.567], [-1.862, 5.77, 7.566], [-1.935, 1.935, 7.649], [-5.805, 3.869, 8.732], [-1.91, 7.751, 8.854], [1.912, 3.857, 8.854], [-1.795, 3.893, 9.057], [1.796, 7.715, 9.059], [-3.924, 4.164, 10.12], [-3.815, 11.311, 10.124], [-3.867, 7.738, 10.186], [-0.195, 8.038, 10.507], [0.195, 3.575, 10.506], [-4.8, 5.765, 11.708], [-2.935, 9.708, 11.712], [-0.182, 1.115, 11.937], [-3.683, 2.752, 11.929], [-1.835, 6.633, 11.991], [1.841, 4.972, 11.99], [-3.867, 7.738, 12.803], [-1.016, 8.723, 13.021], [1.024, 2.885, 13.015], [-5.798, 3.866, 12.989], [-2.958, 4.839, 13.178], [2.962, 6.766, 13.174], [0.004, 5.801, 13.255], [-1.934, 1.936, 13.36], [-0.956, 3.867, 14.748], [0.962, 7.743, 14.742], [-2.891, 9.651, 14.684], [-4.843, 5.826, 14.678], [1.965, 4.829, 14.734], [-1.961, 6.78, 14.734], [0.039, 0.952, 14.768], [-3.903, 2.921, 14.767], [-5.798, 3.868, 16.344], [-3.867, 7.741, 16.353], [0.976, 2.908, 16.346], [-0.969, 8.699, 16.344], [0.004, 5.805, 16.38], [2.904, 6.768, 16.355], [-2.898, 4.848, 16.357], [-1.931, 1.938, 16.403], [-2.897, 9.67, 17.905], [-1.935, 6.769, 17.922], [0.966, 7.735, 17.911], [1.941, 4.843, 17.932], [-4.837, 5.812, 17.904], [-3.868, 2.908, 17.925], [-0.956, 3.877, 17.916], [0.003, 0.962, 17.916], [2.904, 6.775, 19.56], [-3.862, 7.745, 19.587], [-0.965, 8.706, 19.559], [0.002, 5.803, 19.588], [0.979, 2.9, 19.562], [-5.798, 3.866, 19.572], [-2.904, 4.843, 19.558], [-1.932, 1.943, 19.588]]}}, {"contact_face": "(211)", "contact_strains_percent": [2.3, 0.3], "area_angstrom2": 74.9, "formula": "Al40Mo52P45", "electron_barrier_eV": 0.4, "hole_barrier_eV": 1.86, "interface_energy_J_per_m2": 1.76, "k_mesh": [6, 2, 1], "largest_force_eV_per_angstrom": 0.062, "relaxation_settled": true, "thickest_mixed_layer_angstrom": 0.1, "contact_atoms": 52, "contact_atoms_over_3.6_angstrom_from_the_semiconductors": 24, "structure_from_the_learned_potential": {"lattice_angstrom": [[3.869, 3.869, 0.0], [-11.608, 7.738, 0.0], [2.157, -1.01, 33.998]], "species": ["Mo", "Mo", "Mo", "Mo", "Mo", "Mo", "Mo", "Mo", "Mo", "Mo", "Mo", "Mo", "P", "P", "P", "Mo", "Mo", "P", "P", "Al", "Al", "Al", "Al", "Al", "P", "P", "P", "P", "P", "Al", "Al", "Al", "Al", "Al", "P", "P", "P", "P", "P", "Al", "Al", "Al", "Al", "Al", "P", "P", "P", "P", "P", "Al", "Al", "Al", "Al", "Al", "P", "P", "P", "P", "P", "Al", "Al", "Al", "Al", "Al", "P", "P", "P", "P", "P", "Al", "Al", "Al", "Al", "Al", "P", "P", "P", "P", "P", "Al", "Al", "Al", "Al", "Al", "P", "P", "P", "P", "P", "Al", "Al", "Al", "Al", "Al", "P", "P", "P", "Mo", "P", "P", "Mo", "Mo", "Mo", "Mo", "Mo", "Mo", "Mo", "Mo", "Mo", "Mo", "Mo", "Mo", "Mo", "Mo", "Mo", "Mo", "Mo", "Mo", "Mo", "Mo", "Mo", "Mo", "Mo", "Mo", "Mo", "Mo", "Mo", "Mo", "Mo", "Mo", "Mo", "Mo", "Mo", "Mo", "Mo", "Mo", "Mo"], "cartesian_positions_angstrom": [[-7.374, 6.055, -13.222], [-4.22, 2.8, -13.038], [-5.42, 7.985, -13.18], [1.022, 1.499, -13.05], [2.964, 3.413, -13.058], [-2.236, 4.745, -13.124], [-8.323, 8.2, -11.993], [-5.129, 5.108, -11.939], [0.112, 3.853, -11.868], [-6.283, 10.218, -11.942], [-1.806, 1.848, -11.853], [-3.231, 7.247, -11.844], [-0.232, 5.915, -10.582], [0.338, 1.684, -10.655], [-7.792, 5.656, -10.688], [-2.77, 4.165, -10.808], [-5.971, 7.49, -10.744], [-7.646, 9.471, -10.057], [-4.062, 6.022, -9.874], [-1.806, 1.84, -9.2], [1.929, 1.896, -8.901], [-5.667, 9.715, -8.855], [-1.861, 5.882, -8.812], [-6.127, 5.811, -8.705], [-1.888, 3.789, -7.669], [1.926, 3.902, -7.625], [-5.823, 7.794, -7.437], [-9.664, 7.748, -7.488], [-1.946, 7.751, -7.434], [-11.643, 7.731, -6.167], [-3.891, 7.722, -6.094], [-7.759, 7.76, -6.104], [0.02, 3.87, -6.194], [-3.797, 3.87, -6.17], [0.0, 1.935, -4.788], [-7.738, 5.804, -4.788], [-7.738, 9.673, -4.788], [0.0, 5.804, -4.788], [-3.869, 5.804, -4.788], [-5.804, 9.673, -3.42], [-1.935, 5.804, -3.42], [-5.804, 5.804, -3.42], [-9.673, 9.673, -3.42], [-1.935, 1.935, -3.42], [-9.673, 7.738, -2.052], [-5.804, 3.869, -2.052], [-5.804, 7.738, -2.052], [1.935, 3.869, -2.052], [-1.935, 3.869, -2.052], [-3.869, 7.738, -0.684], [0.0, 3.869, -0.684], [-3.869, 3.869, -0.684], [-7.738, 7.738, -0.684], [0.0, 0.0, -0.684], [-7.738, 5.804, 0.684], [0.0, 5.804, 0.684], [-3.869, 5.804, 0.684], [-7.738, 9.673, 0.684], [0.0, 1.935, 0.684], [-1.935, 5.804, 2.052], [-9.673, 9.673, 2.052], [-1.935, 1.935, 2.052], [-5.804, 5.804, 2.052], [-5.804, 9.673, 2.052], [-5.804, 3.869, 3.42], [1.935, 3.869, 3.42], [-1.935, 3.869, 3.42], [-5.804, 7.738, 3.42], [-9.673, 7.738, 3.42], [0.0, 3.869, 4.788], [-7.738, 7.738, 4.788], [0.0, 0.0, 4.788], [-3.869, 3.869, 4.788], [-3.869, 7.738, 4.788], [0.001, 5.807, 6.215], [-7.772, 9.69, 6.14], [-0.016, 1.938, 6.205], [-3.83, 5.782, 6.146], [-7.732, 5.802, 6.146], [-5.833, 9.646, 7.455], [-5.763, 5.811, 7.465], [1.94, 1.976, 7.542], [-1.95, 5.751, 7.576], [-1.938, 1.96, 7.606], [-9.57, 7.71, 8.803], [-2.053, 7.755, 8.829], [-5.791, 7.732, 8.829], [1.897, 3.895, 9.005], [-1.864, 3.857, 9.085], [-11.466, 7.768, 10.101], [-4.02, 3.824, 10.123], [-7.685, 7.468, 10.223], [-3.926, 8.027, 10.276], [0.103, 3.997, 10.649], [-7.392, 9.509, 11.225], [-4.154, 5.924, 11.209], [0.516, 1.454, 12.1], [-2.254, 4.599, 12.056], [-7.548, 5.861, 12.111], [-0.214, 6.225, 12.07], [2.521, 3.246, 12.179], [-8.431, 8.208, 13.164], [-5.328, 5.067, 13.164], [-2.013, 1.754, 13.22], [-0.07, 3.64, 13.243], [-3.293, 7.002, 13.21], [-6.437, 10.183, 13.296], [-6.212, 7.273, 14.384], [-1.027, 6.038, 14.399], [0.319, 0.795, 14.485], [-2.953, 4.063, 14.432], [-4.305, 9.191, 14.495], [2.218, 2.757, 14.559], [-9.061, 7.624, 15.771], [-0.694, 3.093, 15.764], [-3.909, 6.301, 15.672], [-7.153, 9.548, 15.762], [1.244, 5.046, 15.743], [-5.851, 4.391, 15.729], [1.544, 2.108, 17.082], [-1.673, 5.332, 16.98], [-4.914, 8.552, 16.977], [-0.374, 0.18, 17.06], [-3.611, 3.401, 17.017], [-6.825, 6.65, 16.971], [0.601, 4.381, 18.331], [-2.646, 7.605, 18.24], [-9.737, 6.945, 18.375], [-1.35, 2.432, 18.348], [-4.564, 5.675, 18.289], [-7.796, 8.893, 18.365], [-4.253, 2.753, 19.567], [-7.503, 5.962, 19.544], [0.904, 1.452, 19.636], [-2.306, 4.685, 19.59], [-5.581, 7.928, 19.577], [2.841, 3.407, 19.656]]}, "structure_relaxed_in_r2scan": {"lattice_angstrom": [[3.869, 3.869, 0.0], [-11.608, 7.738, 0.0], [2.112, -0.909, 33.892]], "species": ["Mo", "Mo", "Mo", "Mo", "Mo", "Mo", "Mo", "Mo", "Mo", "Mo", "Mo", "Mo", "P", "P", "P", "Mo", "Mo", "P", "P", "Al", "Al", "Al", "Al", "Al", "P", "P", "P", "P", "P", "Al", "Al", "Al", "Al", "Al", "P", "P", "P", "P", "P", "Al", "Al", "Al", "Al", "Al", "P", "P", "P", "P", "P", "Al", "Al", "Al", "Al", "Al", "P", "P", "P", "P", "P", "Al", "Al", "Al", "Al", "Al", "P", "P", "P", "P", "P", "Al", "Al", "Al", "Al", "Al", "P", "P", "P", "P", "P", "Al", "Al", "Al", "Al", "Al", "P", "P", "P", "P", "P", "Al", "Al", "Al", "Al", "Al", "P", "P", "P", "Mo", "P", "P", "Mo", "Mo", "Mo", "Mo", "Mo", "Mo", "Mo", "Mo", "Mo", "Mo", "Mo", "Mo", "Mo", "Mo", "Mo", "Mo", "Mo", "Mo", "Mo", "Mo", "Mo", "Mo", "Mo", "Mo", "Mo", "Mo", "Mo", "Mo", "Mo", "Mo", "Mo", "Mo", "Mo", "Mo", "Mo", "Mo", "Mo"], "cartesian_positions_angstrom": [[-7.33, 5.962, -13.186], [-4.134, 2.751, -13.086], [-5.376, 7.888, -13.157], [1.028, 1.41, -13.037], [2.987, 3.286, -13.063], [-2.18, 4.672, -13.062], [-8.334, 8.077, -11.941], [-5.123, 4.956, -11.864], [0.119, 3.815, -11.845], [-6.246, 10.082, -11.974], [-1.794, 1.758, -11.794], [-3.17, 7.073, -11.818], [-0.42, 5.973, -10.708], [0.377, 1.635, -10.648], [-7.755, 5.555, -10.675], [-2.748, 4.044, -10.677], [-5.972, 7.426, -10.733], [-7.622, 9.413, -10.052], [-4.113, 5.942, -9.843], [-1.777, 1.819, -9.188], [1.955, 1.891, -8.911], [-5.643, 9.668, -8.881], [-1.956, 5.945, -8.867], [-6.153, 5.801, -8.664], [-1.905, 3.813, -7.714], [1.934, 3.888, -7.614], [-5.822, 7.781, -7.405], [-9.655, 7.722, -7.516], [-1.954, 7.74, -7.412], [-11.624, 7.728, -6.182], [-3.898, 7.719, -6.088], [-7.766, 7.76, -6.112], [0.001, 3.873, -6.222], [-3.785, 3.872, -6.19], [0.0, 1.935, -4.788], [-7.738, 5.804, -4.788], [-7.738, 9.673, -4.788], [0.0, 5.804, -4.788], [-3.869, 5.804, -4.788], [-5.804, 9.673, -3.42], [-1.935, 5.804, -3.42], [-5.804, 5.804, -3.42], [-9.673, 9.673, -3.42], [-1.935, 1.935, -3.42], [-9.673, 7.738, -2.052], [-5.804, 3.869, -2.052], [-5.804, 7.738, -2.052], [1.935, 3.869, -2.052], [-1.935, 3.869, -2.052], [-3.869, 7.738, -0.684], [0.0, 3.869, -0.684], [-3.869, 3.869, -0.684], [-7.738, 7.738, -0.684], [0.0, 0.0, -0.684], [-7.738, 5.804, 0.684], [0.0, 5.804, 0.684], [-3.869, 5.804, 0.684], [-7.738, 9.673, 0.684], [0.0, 1.935, 0.684], [-1.935, 5.804, 2.052], [-9.673, 9.673, 2.052], [-1.935, 1.935, 2.052], [-5.804, 5.804, 2.052], [-5.804, 9.673, 2.052], [-5.804, 3.869, 3.42], [1.935, 3.869, 3.42], [-1.935, 3.869, 3.42], [-5.804, 7.738, 3.42], [-9.673, 7.738, 3.42], [0.0, 3.869, 4.788], [-7.738, 7.738, 4.788], [0.0, 0.0, 4.788], [-3.869, 3.869, 4.788], [-3.869, 7.738, 4.788], [0.013, 5.805, 6.211], [-7.778, 9.691, 6.127], [-0.017, 1.939, 6.201], [-3.825, 5.784, 6.128], [-7.735, 5.801, 6.134], [-5.841, 9.64, 7.442], [-5.758, 5.808, 7.448], [1.941, 1.993, 7.549], [-1.947, 5.734, 7.572], [-1.929, 1.963, 7.633], [-9.542, 7.704, 8.77], [-2.057, 7.751, 8.789], [-5.797, 7.726, 8.805], [1.918, 3.895, 9.025], [-1.863, 3.872, 9.097], [-11.413, 7.744, 10.084], [-4.048, 3.865, 10.105], [-7.687, 7.44, 10.22], [-3.916, 8.034, 10.24], [0.117, 4.099, 10.646], [-7.401, 9.485, 11.186], [-4.172, 5.941, 11.167], [0.588, 1.344, 12.102], [-2.254, 4.568, 11.997], [-7.488, 5.83, 12.062], [-0.291, 6.25, 12.012], [2.507, 3.274, 12.07], [-8.468, 8.213, 13.132], [-5.311, 5.018, 13.122], [-2.049, 1.727, 13.149], [-0.093, 3.56, 13.21], [-3.254, 6.998, 13.138], [-6.489, 10.268, 13.233], [-6.22, 7.272, 14.322], [-1.057, 6.02, 14.366], [0.252, 0.788, 14.492], [-2.98, 4.048, 14.38], [-4.315, 9.199, 14.402], [2.178, 2.728, 14.497], [-9.092, 7.622, 15.727], [-0.716, 3.092, 15.727], [-3.94, 6.3, 15.616], [-7.177, 9.544, 15.71], [1.22, 5.034, 15.712], [-5.872, 4.375, 15.69], [1.525, 2.105, 17.022], [-1.712, 5.338, 16.914], [-4.934, 8.554, 16.924], [-0.393, 0.161, 17.002], [-3.629, 3.403, 16.946], [-6.855, 6.646, 16.894], [0.593, 4.38, 18.271], [-2.668, 7.614, 18.183], [-9.76, 6.949, 18.3], [-1.361, 2.477, 18.277], [-4.579, 5.679, 18.214], [-7.81, 8.87, 18.276], [-4.266, 2.749, 19.47], [-7.498, 5.956, 19.445], [0.892, 1.468, 19.552], [-2.316, 4.703, 19.514], [-5.597, 7.93, 19.484], [2.828, 3.416, 19.57]]}}, {"contact_face": "(110)", "contact_strains_percent": [5.0, 1.6], "area_angstrom2": 74.9, "formula": "Al40Mo71P44", "electron_barrier_eV": 0.67, "hole_barrier_eV": 1.59, "interface_energy_J_per_m2": 1.6, "depth_of_the_deepest_atom_whose_bonding_differs_from_the_bulks_angstrom": 3.9, "k_mesh": [6, 2, 1], "largest_force_eV_per_angstrom": 0.042, "relaxation_settled": true, "thickest_mixed_layer_angstrom": 0.5, "contact_atoms": 71, "contact_atoms_over_3.6_angstrom_from_the_semiconductors": 50, "structure_from_the_learned_potential": {"lattice_angstrom": [[3.869, 3.869, 0.0], [-11.608, 7.738, 0.0], [-4.599, 4.563, 38.099]], "species": ["Mo", "Mo", "Mo", "Mo", "Mo", "Mo", "Mo", "Mo", "Mo", "Mo", "Mo", "Mo", "Mo", "Mo", "Mo", "Mo", "Mo", "Mo", "Mo", "Mo", "P", "P", "P", "P", "Al", "Mo", "Al", "Al", "Al", "Al", "P", "P", "P", "P", "P", "Al", "Al", "Al", "Al", "Al", "P", "P", "P", "P", "P", "Al", "Al", "Al", "Al", "Al", "P", "P", "P", "P", "P", "Al", "Al", "Al", "Al", "Al", "P", "P", "P", "P", "P", "Al", "Al", "Al", "Al", "Al", "P", "P", "P", "P", "P", "Al", "Al", "Al", "Al", "Al", "P", "P", "P", "P", "P", "Al", "Al", "Al", "Al", "Al", "P", "P", "P", "P", "P", "Al", "Al", "Al", "Al", "Al", "P", "P", "P", "P", "P", "Mo", "Mo", "Mo", "Mo", "Mo", "Mo", "Mo", "Mo", "Mo", "Mo", "Mo", "Mo", "Mo", "Mo", "Mo", "Mo", "Mo", "Mo", "Mo", "Mo", "Mo", "Mo", "Mo", "Mo", "Mo", "Mo", "Mo", "Mo", "Mo", "Mo", "Mo", "Mo", "Mo", "Mo", "Mo", "Mo", "Mo", "Mo", "Mo", "Mo", "Mo", "Mo", "Mo", "Mo", "Mo", "Mo", "Mo", "Mo", "Mo", "Mo"], "cartesian_positions_angstrom": [[-0.603, 2.138, -13.891], [-7.614, 6.715, -13.857], [2.514, 3.258, -13.875], [-5.255, 5.242, -13.871], [-9.917, 8.24, -13.872], [0.132, 4.832, -13.832], [-4.488, 7.898, -13.837], [-6.861, 9.408, -13.824], [-2.948, 3.676, -13.833], [-2.155, 6.37, -13.809], [1.064, 2.68, -11.805], [0.126, 0.06, -11.753], [-2.168, 1.534, -11.73], [-8.416, 8.777, -11.688], [-6.752, 4.645, -11.699], [-4.46, 3.217, -11.711], [-6.0, 7.287, -11.635], [-1.302, 4.227, -11.615], [-5.405, 9.898, -11.59], [-3.647, 5.772, -11.613], [-0.382, 1.979, -10.086], [-7.405, 10.111, -9.982], [-0.026, 5.54, -9.978], [-7.526, 6.385, -9.961], [-5.252, 5.318, -9.503], [-3.931, 7.768, -9.5], [-2.293, 5.558, -9.202], [1.946, 1.913, -9.114], [-5.632, 9.738, -8.587], [-2.093, 1.834, -8.541], [-1.992, 7.607, -7.72], [-5.689, 7.628, -7.568], [-2.059, 3.899, -7.476], [-9.62, 7.887, -7.47], [1.922, 3.688, -7.457], [-11.59, 7.734, -6.138], [-3.833, 7.744, -6.156], [-7.659, 7.758, -6.171], [-0.056, 3.855, -6.15], [-3.975, 3.864, -6.154], [0.0, 1.935, -4.788], [-7.738, 5.804, -4.788], [-7.738, 9.673, -4.788], [0.0, 5.804, -4.788], [-3.869, 5.804, -4.788], [-5.804, 9.673, -3.42], [-1.935, 5.804, -3.42], [-5.804, 5.804, -3.42], [-9.673, 9.673, -3.42], [-1.935, 1.935, -3.42], [-9.673, 7.738, -2.052], [-5.804, 3.869, -2.052], [-5.804, 7.738, -2.052], [1.935, 3.869, -2.052], [-1.935, 3.869, -2.052], [-3.869, 7.738, -0.684], [0.0, 3.869, -0.684], [-3.869, 3.869, -0.684], [-7.738, 7.738, -0.684], [0.0, 0.0, -0.684], [-7.738, 5.804, 0.684], [0.0, 5.804, 0.684], [-3.869, 5.804, 0.684], [-7.738, 9.673, 0.684], [0.0, 1.935, 0.684], [-1.935, 5.804, 2.052], [-9.673, 9.673, 2.052], [-1.935, 1.935, 2.052], [-5.804, 5.804, 2.052], [-5.804, 9.673, 2.052], [-5.804, 3.869, 3.42], [1.935, 3.869, 3.42], [-1.935, 3.869, 3.42], [-5.804, 7.738, 3.42], [-9.673, 7.738, 3.42], [0.0, 3.869, 4.788], [-7.738, 7.738, 4.788], [0.0, 0.0, 4.788], [-3.869, 3.869, 4.788], [-3.869, 7.738, 4.788], [0.055, 5.808, 6.161], [-7.784, 9.653, 6.193], [0.065, 1.939, 6.171], [-3.876, 5.812, 6.119], [-7.811, 5.802, 6.18], [-1.924, 5.866, 7.433], [-5.824, 5.785, 7.44], [-1.847, 1.915, 7.52], [-5.891, 9.654, 7.59], [-9.671, 9.659, 7.653], [-1.885, 3.945, 8.749], [-5.824, 7.618, 8.887], [-5.804, 3.904, 8.861], [2.096, 3.915, 9.009], [-9.87, 7.688, 9.034], [0.055, 4.206, 10.066], [-7.836, 7.406, 10.128], [-3.795, 3.962, 10.098], [-3.868, 7.62, 10.224], [-0.05, 0.034, 10.796], [-3.279, 5.737, 11.55], [-7.66, 9.158, 11.581], [-0.367, 2.562, 11.591], [0.171, 6.045, 11.622], [-8.138, 5.574, 11.688], [0.896, 4.111, 13.26], [-8.967, 7.665, 13.281], [-3.706, 7.366, 13.305], [-2.1, 2.969, 13.303], [-1.51, 5.646, 13.298], [-4.47, 4.474, 13.315], [-5.978, 8.816, 13.345], [-8.333, 10.437, 13.415], [0.272, 1.293, 13.42], [-6.614, 6.144, 13.459], [-0.546, 3.574, 15.448], [-2.96, 5.095, 15.464], [-2.119, 7.804, 15.484], [2.503, 4.754, 15.492], [-7.558, 8.234, 15.5], [-5.158, 6.693, 15.502], [1.759, 2.026, 15.503], [0.186, 6.251, 15.489], [-8.261, 5.544, 15.514], [-6.739, 10.9, 15.521], [-9.076, 7.645, 17.689], [-5.974, 8.798, 17.706], [0.188, 1.45, 17.673], [-8.301, 10.352, 17.684], [-2.137, 2.992, 17.67], [0.967, 4.145, 17.67], [-4.438, 4.536, 17.667], [-1.34, 5.684, 17.667], [-6.754, 6.096, 17.69], [-3.652, 7.248, 17.671], [-6.76, 10.937, 19.874], [-7.531, 8.229, 19.877], [2.519, 4.732, 19.869], [1.75, 2.028, 19.877], [0.198, 6.276, 19.856], [-0.577, 3.564, 19.87], [-2.117, 7.822, 19.867], [-2.891, 5.115, 19.864], [-4.438, 9.383, 19.874], [-5.21, 6.664, 19.877], [-8.314, 10.351, 22.07], [-9.072, 7.643, 22.075], [0.96, 4.159, 22.055], [0.201, 1.438, 22.07], [-1.342, 5.688, 22.057], [-2.117, 2.974, 22.06], [-3.669, 7.255, 22.051], [-4.429, 4.526, 22.061], [-5.984, 8.819, 22.063], [-6.754, 6.099, 22.05]]}, "structure_relaxed_in_r2scan": {"lattice_angstrom": [[3.869, 3.869, 0.0], [-11.608, 7.738, 0.0], [-4.626, 4.572, 38.031]], "species": ["Mo", "Mo", "Mo", "Mo", "Mo", "Mo", "Mo", "Mo", "Mo", "Mo", "Mo", "Mo", "Mo", "Mo", "Mo", "Mo", "Mo", "Mo", "Mo", "Mo", "P", "P", "P", "P", "Al", "Mo", "Al", "Al", "Al", "Al", "P", "P", "P", "P", "P", "Al", "Al", "Al", "Al", "Al", "P", "P", "P", "P", "P", "Al", "Al", "Al", "Al", "Al", "P", "P", "P", "P", "P", "Al", "Al", "Al", "Al", "Al", "P", "P", "P", "P", "P", "Al", "Al", "Al", "Al", "Al", "P", "P", "P", "P", "P", "Al", "Al", "Al", "Al", "Al", "P", "P", "P", "P", "P", "Al", "Al", "Al", "Al", "Al", "P", "P", "P", "P", "P", "Al", "Al", "Al", "Al", "Al", "P", "P", "P", "P", "P", "Mo", "Mo", "Mo", "Mo", "Mo", "Mo", "Mo", "Mo", "Mo", "Mo", "Mo", "Mo", "Mo", "Mo", "Mo", "Mo", "Mo", "Mo", "Mo", "Mo", "Mo", "Mo", "Mo", "Mo", "Mo", "Mo", "Mo", "Mo", "Mo", "Mo", "Mo", "Mo", "Mo", "Mo", "Mo", "Mo", "Mo", "Mo", "Mo", "Mo", "Mo", "Mo", "Mo", "Mo", "Mo", "Mo", "Mo", "Mo", "Mo", "Mo"], "cartesian_positions_angstrom": [[-0.593, 2.131, -13.905], [-7.591, 6.701, -13.837], [2.537, 3.248, -13.866], [-5.214, 5.252, -13.866], [-9.89, 8.212, -13.84], [0.148, 4.813, -13.829], [-4.458, 7.906, -13.836], [-6.836, 9.395, -13.805], [-2.913, 3.654, -13.839], [-2.132, 6.364, -13.804], [1.063, 2.643, -11.79], [0.101, 0.066, -11.757], [-2.159, 1.533, -11.728], [-8.381, 8.763, -11.652], [-6.756, 4.626, -11.668], [-4.422, 3.216, -11.73], [-5.923, 7.279, -11.643], [-1.278, 4.229, -11.616], [-5.41, 9.868, -11.568], [-3.646, 5.745, -11.624], [-0.392, 2.018, -10.063], [-7.391, 10.152, -9.961], [-0.03, 5.55, -9.968], [-7.533, 6.492, -9.979], [-5.283, 5.394, -9.452], [-3.946, 7.829, -9.516], [-2.301, 5.603, -9.195], [1.953, 1.917, -9.133], [-5.618, 9.714, -8.586], [-2.095, 1.86, -8.521], [-1.987, 7.641, -7.707], [-5.702, 7.6, -7.557], [-2.05, 3.93, -7.47], [-9.62, 7.879, -7.479], [1.918, 3.694, -7.464], [-11.59, 7.734, -6.149], [-3.835, 7.747, -6.162], [-7.659, 7.759, -6.18], [-0.053, 3.858, -6.152], [-3.971, 3.862, -6.161], [0.0, 1.935, -4.788], [-7.738, 5.804, -4.788], [-7.738, 9.673, -4.788], [0.0, 5.804, -4.788], [-3.869, 5.804, -4.788], [-5.804, 9.673, -3.42], [-1.935, 5.804, -3.42], [-5.804, 5.804, -3.42], [-9.673, 9.673, -3.42], [-1.935, 1.935, -3.42], [-9.673, 7.738, -2.052], [-5.804, 3.869, -2.052], [-5.804, 7.738, -2.052], [1.935, 3.869, -2.052], [-1.935, 3.869, -2.052], [-3.869, 7.738, -0.684], [0.0, 3.869, -0.684], [-3.869, 3.869, -0.684], [-7.738, 7.738, -0.684], [0.0, 0.0, -0.684], [-7.738, 5.804, 0.684], [0.0, 5.804, 0.684], [-3.869, 5.804, 0.684], [-7.738, 9.673, 0.684], [0.0, 1.935, 0.684], [-1.935, 5.804, 2.052], [-9.673, 9.673, 2.052], [-1.935, 1.935, 2.052], [-5.804, 5.804, 2.052], [-5.804, 9.673, 2.052], [-5.804, 3.869, 3.42], [1.935, 3.869, 3.42], [-1.935, 3.869, 3.42], [-5.804, 7.738, 3.42], [-9.673, 7.738, 3.42], [0.0, 3.869, 4.788], [-7.738, 7.738, 4.788], [0.0, 0.0, 4.788], [-3.869, 3.869, 4.788], [-3.869, 7.738, 4.788], [0.058, 5.808, 6.159], [-7.78, 9.653, 6.184], [0.065, 1.94, 6.166], [-3.869, 5.812, 6.119], [-7.806, 5.801, 6.176], [-1.919, 5.864, 7.446], [-5.82, 5.789, 7.444], [-1.845, 1.906, 7.529], [-5.888, 9.658, 7.591], [-9.667, 9.656, 7.651], [-1.885, 3.938, 8.754], [-5.821, 7.624, 8.887], [-5.798, 3.909, 8.867], [2.116, 3.902, 9.008], [-9.869, 7.688, 9.026], [0.069, 4.167, 10.055], [-7.836, 7.412, 10.118], [-3.792, 3.967, 10.117], [-3.869, 7.615, 10.235], [-0.03, 0.021, 10.844], [-3.243, 5.739, 11.555], [-7.671, 9.132, 11.611], [-0.376, 2.586, 11.637], [0.201, 6.01, 11.594], [-8.15, 5.587, 11.665], [0.846, 4.108, 13.283], [-8.951, 7.672, 13.311], [-3.694, 7.375, 13.312], [-2.15, 2.931, 13.335], [-1.467, 5.744, 13.322], [-4.439, 4.52, 13.354], [-5.974, 8.828, 13.362], [-8.338, 10.446, 13.429], [0.261, 1.27, 13.431], [-6.666, 6.088, 13.502], [-0.557, 3.6, 15.471], [-2.954, 5.096, 15.488], [-2.126, 7.782, 15.502], [2.506, 4.783, 15.497], [-7.554, 8.229, 15.52], [-5.158, 6.71, 15.52], [1.752, 2.036, 15.498], [0.19, 6.272, 15.54], [-8.267, 5.521, 15.553], [-6.733, 10.867, 15.528], [-9.079, 7.661, 17.682], [-5.977, 8.792, 17.707], [0.191, 1.447, 17.659], [-8.31, 10.368, 17.675], [-2.132, 2.997, 17.667], [0.962, 4.141, 17.67], [-4.44, 4.556, 17.677], [-1.344, 5.684, 17.679], [-6.756, 6.091, 17.689], [-3.652, 7.244, 17.677], [-6.767, 10.941, 19.84], [-7.538, 8.232, 19.849], [2.517, 4.738, 19.849], [1.745, 2.033, 19.863], [0.19, 6.282, 19.838], [-0.571, 3.56, 19.853], [-2.123, 7.826, 19.847], [-2.897, 5.108, 19.849], [-4.446, 9.39, 19.852], [-5.21, 6.668, 19.868], [-8.32, 10.357, 22.025], [-9.084, 7.648, 22.028], [0.954, 4.167, 22.015], [0.197, 1.433, 22.03], [-1.339, 5.691, 22.022], [-2.129, 2.97, 22.027], [-3.668, 7.254, 22.01], [-4.43, 4.529, 22.034], [-5.994, 8.828, 22.01], [-6.767, 6.095, 22.016]]}}], "notes_on_the_results": {"notes": ["in cells 1, 2, 3 and 4 the two interfaces together are rich in the semiconductor's anions, as the search could choose among a face's endings and add atoms; a real contact with fewer to draw on could have another barrier", "the search could add or remove atoms at the chemical potentials given, as if from a reservoir, and the interface energy includes what that gained; had the two crystals been their only source, with pure elements left over, the same cells would give 1.93 J/m², or less if those elements reacted in turn"]}, "run_times": ["structure search with the learned potential PET-MAD, 7 runs (93 to 155 atoms): 469 to 883 s each on 16 vCPUs (AMD EPYC).", "r²SCAN relaxation in our DFT code, 4 runs (93 to 155 atoms): 76 to 381 s each on 16 vCPUs (AMD EPYC).", "r²SCAN single point in our DFT code (93 atoms): 318 s on 16 vCPUs (AMD EPYC).", "r²SCAN single point in our DFT code, 3 runs (137 to 155 atoms): 96 to 214 s each on 16 vCPUs (AMD EPYC, Intel Xeon)."]}